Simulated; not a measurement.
{"formula": "Pr3Si2", "space_group": "P4/mbm", "property": "phonon-limited electrical resistivity", "method": {"name": "An attempt at harmonic phonons and their coupling to the electrons by linear response in r²SCAN, without spin–orbit coupling, and then at the Boltzmann equation, whose result our own script scales to the converged plasma energy", "program": "our DFT code", "known_error": "In our tests it gave 0.35 to 1.6 times the measured resistivities of 37 compounds, and typically 0.85 times, but no crystal in those tests has 4f moments."}, "notes": ["Our DFT code relaxed the crystal again in r²SCAN, where its volume is the same. Linear response gave its harmonic phonons and their coupling to the electrons, on a mesh that stands for a supercell 11 Å wide. The electrons' smearing of 0.4 eV, with which the phonons were calculated, can hide a weak charge-density wave. For the sums over the Fermi surface, the phonons and their coupling were interpolated onto a much denser mesh.", "By Drude's formula, the resistivity is scaled from the plasma energy on the Fermi surface's mesh to the converged one. The mean free path isn't scaled, and its change with the mesh isn't given. With an eighth of the points on the mesh for the Fermi surface, the resistivity comes out within 1%, and the wire's differs by under 1%. The full mesh's density of states is within 3% of the converged one. The phonons' own mesh wasn't refined. At q = (0.5, 0, 0), q = (0.5, 0, 0.5), q = (0.5, 0.5, 0) and q = (0.5, 0.5, 0.5) in the reciprocal axes of the cell that is given, where a distortion would double the primitive cell, the phonons are merely interpolated, so an instability there could be missed.", "The 4f moments of Pr, which would scatter the carriers too, are left out.", "The remaining notes are on the crystal's structure and ground state.", "Pr is calculated as trivalent, with its 4f electrons held in the core, so their moment and levels are left out. Its PAW file is pslibrary's, regenerated with an added f projector that was set by agreement with VASP."], "caution": "Some of these results are doubtful; see the notes after them.", "structure": {"cell": {"a": 7.865, "c": 4.402}, "sites": [["Pr", "2a", 0, 0, 0], ["Pr", "4h", 0.1767, 0.6767, 0.5], ["Si", "4g", 0.3903, 0.8903, 0]], "relaxed_in": "r²SCAN", "starting_structure": "a calculated one from the Materials Project"}, "values": {"resistivity_300K_microohm_cm": null}, "ground_state": {"method": "r²SCAN", "program": "our DFT code", "energy_above_hull_meV_per_atom": 0, "magnetic_order_without_4f_moments": "ferromagnetic"}, "notes_on_the_results": {"notes": ["No value is given. The ground state has moments, which a run in PBEsol didn't keep, and this calculation is of the crystal without them.", "The run's numbers follow all the same. They may be far off.", "By the Boltzmann equation, phonons give a perfect crystal 201 μΩ cm at 300 K, as the inverse of its mean conductivity. It is 203 in the plane of a and b, and 197 along c.", "Carriers, in r²SCAN: a plasma energy of 2.31 eV, 1.00 states per eV per atom at the Fermi level, and a root mean square speed of 0.24 × 10⁶ m/s. The plasma energy is a root mean square over directions. It is 2.30 in the plane of a and b, and 2.33 along c. The density of states is averaged over much less than 0.1 eV, and a mean over that range differs from it.", "Scattering: λ = 0.87, and λ_tr = 0.93 with each collision counted by how much it turns the current. Half of λ_tr comes from phonons under 9.8 meV. The lifetime, by Drude's formula, is 4.56 fs.", "In μΩ cm, the resistivity is 1207 λ_tr over the square of the plasma energy in eV, times 0.97 for how fully 300 K excites the phonons, and times 0.98 for the rest: the current favours the states that scatter least, and the bands change within kT of the Fermi level. With only the temperature and the phonons' excitation changed, as in Ziman's formula, it rises by 0.353% per K at 300 K, and falls to 38.9 μΩ cm at 77 K, where that formula errs high. Half of the resistivity at 77 K comes from phonons under 8.3 meV.", "The mean free path, weighted by the current, is 1.30 nm. That is so short that a real crystal's resistivity would begin to saturate, below this value. A square wire 8 nm wide along c, the best of three directions at right angles, would have 222 μΩ cm, if its walls scatter every electron diffusely. Wires in other directions may differ: in our two tests on cubic metals, they gave up to 7% more in NiAl, and about twice as much in ReO₃.", "The remaining notes are on the crystal's structure and ground state.", "DFT often gives a metal weak moments, outside its 4f shells, that the real one lacks, so this one's may not be real. In the real crystal, ordered 4f spins can induce such weak moments, and set their order.", "In its magnetic order, a distortion shifts atoms by up to 0.01 Å, which is averaged out in the structure that is given."]}, "run_times": {"this_property": ["Our DFT code, r²SCAN single point, 2 runs (10 atoms): 10 s (45 k-points) and 22 s (350 k-points) on 4 vCPUs (Intel Xeon).", "Our DFT code, r²SCAN relaxation (10 atoms, 160 k-points, 4 steps): 8 s on 16 vCPUs (Intel Xeon).", "Our DFT code, r²SCAN DFPT electron–phonon coupling with its ground state, Boltzmann resistivity and Eliashberg equations (10 atoms, 108 k-points, 4-point q-mesh, 2,048-point fine k- and q-mesh): 97 min on 32 vCPUs (Intel Xeon).", "Together these used 52 vCPU-hours."]}}